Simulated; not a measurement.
{"formula": "Na4Cr3VSe8", "space_group": "R-3m", "property": "band gap", "method": {"name": "HSE06, without phonons or spin–orbit coupling", "program": "dft", "known_error": "In our tests on 44 magnetic insulators of 3d metals, HSE06 missed the measured gap, mostly an edge of absorption, by 0.7 eV on average, and was usually too wide."}, "notes": ["Whether the gap is direct is left open, since the calculated cell is nearly 4 copies of a smaller one, whose bands it folds together.", "HSE06 can open a false gap in a magnetic chalcogenide, pnictide or intermetallic compound of V, Cr, Fe, Co or Ni that is really a metal, or make a real gap far too wide: in one of our tests three times the measured one.", "The remaining notes are on the crystal's structure and ground state.", "r²SCAN can choose the wrong magnetic order, or give one to a crystal that really has none."], "values": {"band_gap_eV": 1.19, "gap_type": null, "least_direct_gap_eV": null}, "structure": {"cell": {"a": 7.527, "c": 20.358}, "sites": [["Na", "3a", 0, 0, 0], ["Na", "9e", 0.5, 0, 0], ["Cr", "9d", 0.5, 0, 0.5], ["V", "3b", 0, 0, 0.5], ["Se", "6c", 0, 0, 0.234], ["Se", "18h", 0.1656, 0.8344, 0.0985]], "relaxed_in": "r²SCAN", "starting_structure": "a calculated one from the Alexandria database"}, "ground_state": {"method": "r²SCAN", "program": "dft", "energy_above_hull_meV_per_atom": 2, "band_gap_eV": 0.31, "magnetic_order": "ferromagnetic", "kind_of_order_is_decided_in_this_method": false}, "run_times": {"this_property": ["HSE06 single point with band energies (16 atoms, 3×3×3 k-mesh, bands at 8 k-points, spin-polarised): 4.9 min on 16 vCPUs (Intel Xeon)."]}}